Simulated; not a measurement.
{"formula": "Nb2Ir2GaBi", "space_group": "I-42d", "property": "orbital make-up of the electronic states", "method": {"name": "r²SCAN, with Löwdin's projections of the states", "program": "our DFT code", "known_error": "In our tests on 61 crystals, our DFT code and VASP agreed within 0.05 eV on a centre and 1 point on a share nine times in ten, but another choice of orbitals often changes a share by 10 to 60% of itself, and typically moves a centre by 0.1 eV, or by 0.3 for an early metal's d and 0.7 for a metal's p."}, "notes": ["Our DFT code projects the states on free atoms' orbitals, made orthogonal by Löwdin's method, and our own script averages over energy, so counts and shares are approximate.", "A shell's centre is the mean energy of the middle 80% of its filled states, over all its element's atoms, and its marks are the means around their 10% and 90% points. Its count includes its share of the bonds, so a formally empty shell has one too.", "Energies are from the valence-band top, and states are counted down to −12 eV, or −17 for Nb 4d, Ga 4s, Ga 4p, Bi 6s and Bi 6p. A shell may have gaps between its marks, so its centre is a mean and needn't be a level. Weight in a distant band can pull a mark far out, and the centre too.", "The shares of the highest filled and the lowest empty state are means over any states that are degenerate with them. Those within 0.3 eV can differ, since a flatter band nearby can outweigh that state.", "The rest of the states lies in shells that aren't named, such as most elements' outer s, or in no orbital, as between the atoms. Most metals' empty p shells aren't projected on, so their neighbours' counts and shares take in part of that weight.", "These states are calculated without spin–orbit coupling, which would split Bi 6p and Ir 5d.", "The remaining notes are on the crystal's structure and ground state.", "In an intermetallic compound, boride, carbide or silicide of a transition metal, the gap in r²SCAN can be too wide as well as too narrow."], "values": {"filled_shells": {"Nb 4d": {"electrons_per_atom": 4.1, "centre_eV": -2.22, "lower_mark_eV": -5.2, "upper_mark_eV": -0.4}, "Ir 5d": {"electrons_per_atom": 7.9, "centre_eV": -3.03, "lower_mark_eV": -4.7, "upper_mark_eV": -1.5}, "Ga 4s": {"electrons_per_atom": 1.2, "centre_eV": -6.5, "lower_mark_eV": -7.7, "upper_mark_eV": -2.2}, "Ga 4p": {"electrons_per_atom": 2.4, "centre_eV": -2.41, "lower_mark_eV": -5.0, "upper_mark_eV": -0.4}, "Bi 6s": {"electrons_per_atom": 1.6, "centre_eV": -11.83, "lower_mark_eV": -12.3, "upper_mark_eV": -6.8}, "Bi 6p": {"electrons_per_atom": 3.4, "centre_eV": -3.7, "lower_mark_eV": -5.6, "upper_mark_eV": -0.8}}, "shares_within_0.3_eV_of_the_valence_band_top_percent": {"Nb 4d": 44, "Ir 5d": 25, "Ga 4p": 20, "Bi 6p": 5, "the rest": 7}, "shares_within_0.3_eV_of_the_conduction_band_bottom_percent": {"Nb 4d": 90, "Ir 5d": 3, "Bi 6p": 3, "Ga 4p": 2, "the rest": 3}, "shares_of_the_highest_filled_state_percent": {"Ga 4p": 47, "Ir 5d": 19, "Nb 4d": 16, "Bi 6p": 13, "the rest": 6}, "shares_of_the_lowest_empty_state_percent": {"Nb 4d": 97, "the rest": 3}}, "structure": {"cell": {"a": 6.174, "c": 12.308}, "sites": [["Nb", "8c", 0, 0, 0.2432], ["Ir", "8d", 0.2352, 0.25, 0.125], ["Ga", "4a", 0, 0, 0], ["Bi", "4b", 0, 0, 0.5]], "relaxed_in": "r²SCAN", "starting_structure": "a calculated one from the Open Quantum Materials Database"}, "ground_state": {"method": "r²SCAN", "program": "our DFT code", "energy_above_hull_meV_per_atom": 30, "magnetic_order": "none"}, "run_times": {"this_property": ["Our DFT code, r²SCAN single point with density of states (12 atoms, 6×6×6 k-mesh, 10×10×10 k-mesh for the density of states): 20 s on 16 vCPUs (AMD EPYC)."]}}